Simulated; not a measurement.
{"series": "S in place of Ni at the interfaces of NiSi2 (fluorite)", "what_changes": "the other material or the faces that meet", "about": "These values are gathered from the members' own records, and the series may have further members that aren't given here. A pair of members is compared in the methods that have both. The methods disagree on it if two put it in opposite orders, each by more than any stated margin, and it's otherwise too close to tell if one is within that margin. Signs are counted likewise. A percentage is null where the mean size is within the margin. Agreement between methods doesn't show that they're right.", "quantities": [{"quantity": "segregation energy, in eV: the guest's lowest form at the interface less its lowest in the bulk, so negative where it's bound", "methods_and_checks": ["r²SCAN relaxations, from a learned potential's search, with the other methods as single points on those structures, scaled to their own lattices. They're at 0 K, with one guest in a small periodic cell. A guest is kept to its named sort of site, in the bulk too, though it may prefer another. In our tests on 6 cases at interfaces, twice the area moved the lowest segregation energy by 0.04 eV on average (8% of the mean size, and at most 0.11 eV), and the change in the work of separation by 0.07 eV on average (8% of the mean size, and at most 0.18 eV). Harder searches on other potentials found a form over 0.05 eV lower, in the bulk or at the interface, in none of 20 random cases, and on the faces in 4 of 20. None of those tests had a compound wire or SiO2. Too few measurements could be compared to pass or fail our segregation energies at interfaces. Against the only one, a loosely measured enthalpy at Al's interface with Al₂O₃, r²SCAN bound the guest too weakly, by 57% of the measured size."], "members": [{"member": "metastable form of the coincidence interface of Si-terminated NiSi2(111) with N-terminated TiN(111)", "note": "The clean interface is only metastable. ", "r²SCAN": -3.4, "PBEsol": -3.08, "RPBE": -2.93}, {"member": "coincidence interface of Si-terminated NiSi2(111) with Si-terminated 3C-SiC(111)", "r²SCAN": -2.07, "PBEsol": -1.71, "RPBE": -1.91}, {"member": "coincidence interface of Si-terminated NiSi2(111) with N-terminated TiN(111)", "note": "The clean interface already has Si on a site of the crystal's Ni (1.7 Å from the plane) and Ni on a site of the crystal's Si (4.1 Å from the plane). Sites here are named by their atoms in the clean cell. So a guest or vacancy in such an atom's place is really on the other sublattice, and its binding includes that antisite's removal, while the other element in its place restores the crystal's order.", "r²SCAN": -3.48, "PBEsol": -3.17, "RPBE": -3.05}, {"member": "coincidence interface of Si-terminated NiSi2(111) with Ti-terminated TiN(111)", "r²SCAN": -2.68, "PBEsol": -2.55, "RPBE": -2.39}, {"member": "coincidence interface of Si-terminated NiSi2(111) with Ta-terminated WC-type TaN(0001)", "r²SCAN": -2.43, "PBEsol": -2.35, "RPBE": -2.23}, {"member": "metastable form of the coincidence interface of Si-terminated NiSi2(111) with O-terminated α-quartz SiO2(0001)", "note": "The clean interface is only metastable. A form that counts at the interface moves three or more of the host's atoms by over 0.6 Å in this narrow cell, so its energy may depend on the coverage. The clean interface already has Ni on a site of the crystal's Si (2.4 Å from the plane). Sites here are named by their atoms in the clean cell. So a guest or vacancy in such an atom's place is really on the other sublattice, and its binding includes that antisite's removal, while the other element in its place restores the crystal's order.", "r²SCAN": -4.1, "PBEsol": -3.58, "RPBE": -3.33}, {"member": "coincidence interface of Si-terminated NiSi2(111) with O-terminated α-quartz SiO2(0001)", "note": "A form that counts at the interface moves three or more of the host's atoms by over 0.6 Å in this narrow cell, so its energy may depend on the coverage. The clean interface already has Ni on a site of the crystal's Si (4.9 Å from the plane). Sites here are named by their atoms in the clean cell. So a guest or vacancy in such an atom's place is really on the other sublattice, and its binding includes that antisite's removal, while the other element in its place restores the crystal's order.", "r²SCAN": -4.68, "PBEsol": -4.0, "RPBE": -3.88}], "agreement": {"margin": 0.05, "all methods": {"on_each_member's_sign": {"agree": 7, "disagree": 0}, "on_each_pair's_order": {"agree": 21, "disagree": 0}}, "PBEsol against r²SCAN": {"on_each_member's_sign": {"agree": 7, "disagree": 0}, "on_each_pair's_order": {"agree": 21, "disagree": 0}, "mean_difference": 0.343, "mean_absolute_difference_as_percent_of_the_mean_size": 10.5, "mean_absolute_difference_in_changes_between_members_as_percent_of_their_mean_size": 22.0}, "RPBE against r²SCAN": {"on_each_member's_sign": {"agree": 7, "disagree": 0}, "on_each_pair's_order": {"agree": 21, "disagree": 0}, "mean_difference": 0.446, "mean_absolute_difference_as_percent_of_the_mean_size": 13.7, "mean_absolute_difference_in_changes_between_members_as_percent_of_their_mean_size": 27.1}}}, {"quantity": "change in the ideal work of separation, in eV for each guest, when the interface is parted into two free faces, with the guest on the face of the wire", "methods_and_checks": ["r²SCAN relaxations, from a learned potential's search, with the other methods as single points on those structures, scaled to their own lattices. They're at 0 K, with one guest in a small periodic cell. A guest is kept to its named sort of site, in the bulk too, though it may prefer another. In our tests on 6 cases at interfaces, twice the area moved the lowest segregation energy by 0.04 eV on average (8% of the mean size, and at most 0.11 eV), and the change in the work of separation by 0.07 eV on average (8% of the mean size, and at most 0.18 eV). Harder searches on other potentials found a form over 0.05 eV lower, in the bulk or at the interface, in none of 20 random cases, and on the faces in 4 of 20. None of those tests had a compound wire or SiO2. This sort missed its lab check, of the sign of a guest's effect on adhesion. With the guest in the lowest form that counted on either face, r²SCAN (in some cases r²SCAN+rVV10) had the right sign in 12 of 13 cases where it lowers a measured adhesion, and in 6 of 11 where it raises one (3 of 11 before we found values on oxides' faces unsound, and stopped counting them). With the guest kept on the wire's face those were 9 of 13 and 9 of 11. Most of the measurements are loose, and a bare face can be far more reactive than a real one."], "members": [{"member": "metastable form of the coincidence interface of Si-terminated NiSi2(111) with N-terminated TiN(111)", "note": "The clean interface is only metastable. Relaxed again without the guest, the host of the form on the NiSi2 ends in another form, 1.36 eV below the clean parted cell in r²SCAN. The guest's energies there count from that host. If it takes that form only once the guest has gone, they're too high by as much. The clean NiSi2 parts more easily within itself, so this isn't where the joint would break, and its own atoms may also gain by staying on the other face. So its faces are metastable, and the value of a guest that disturbs them is unsure by up to about 1.4 eV.", "r²SCAN": -2.18, "PBEsol": -1.76, "RPBE": -1.9}, {"member": "coincidence interface of Si-terminated NiSi2(111) with Si-terminated 3C-SiC(111)", "note": "In r²SCAN, PBEsol and RPBE, on the faces, the cell without the guest is magnetic, and the guest can change its moments. The clean NiSi2 parts more easily within itself, so this isn't where the joint would break, and its own atoms may also gain by staying on the other face. ", "r²SCAN": -1.59, "PBEsol": -1.55, "RPBE": -1.33}, {"member": "coincidence interface of Si-terminated NiSi2(111) with N-terminated TiN(111)", "note": "Relaxed again without the guest, the host of the form on the NiSi2 ends in another form, 0.13 eV below the clean parted cell in r²SCAN. The guest's energies there count from that host. If it takes that form only once the guest has gone, they're too high by as much. The clean NiSi2 parts more easily within itself, so this isn't where the joint would break, and its own atoms may also gain by staying on the other face. So its faces are metastable, and the value of a guest that disturbs them is unsure by up to about 1.0 eV. The clean interface already has Si on a site of the crystal's Ni (1.7 Å from the plane) and Ni on a site of the crystal's Si (4.1 Å from the plane). Sites here are named by their atoms in the clean cell. So a guest or vacancy in such an atom's place is really on the other sublattice, and its binding includes that antisite's removal, while the other element in its place restores the crystal's order.", "r²SCAN": -2.73, "PBEsol": -2.15, "RPBE": -2.23}, {"member": "coincidence interface of Si-terminated NiSi2(111) with Ti-terminated TiN(111)", "note": "In r²SCAN, PBEsol and RPBE, on the faces, the cell without the guest is magnetic, and the guest can change its moments. The clean NiSi2 parts more easily within itself, so this isn't where the joint would break, and its own atoms may also gain by staying on the other face.", "r²SCAN": -1.04, "PBEsol": -0.75, "RPBE": -0.89}, {"member": "coincidence interface of Si-terminated NiSi2(111) with Ta-terminated WC-type TaN(0001)", "note": "In r²SCAN, on the faces, the cell without the guest is magnetic, which may be an artefact. The clean NiSi2 parts more easily within itself, so this isn't where the joint would break, and its own atoms may also gain by staying on the other face.", "r²SCAN": -1.29, "PBEsol": -0.95, "RPBE": -1.05}, {"member": "metastable form of the coincidence interface of Si-terminated NiSi2(111) with O-terminated α-quartz SiO2(0001)", "note": "The clean interface is only metastable. A form that counts at the interface moves three or more of the host's atoms by over 0.6 Å in this narrow cell, so its energy may depend on the coverage. In r²SCAN, PBEsol and RPBE, on the faces, the cell without the guest is magnetic, and the guest can change its moments. The clean NiSi2 parts more easily within itself, so this isn't where the joint would break, and its own atoms may also gain by staying on the other face. So its faces are metastable, and the value of a guest that disturbs them is unsure by up to about 1.2 eV. The bare oxygen-rich face is far more reactive than a real one, and the lowest way of pairing its oxygens wasn't searched for. The clean interface already has Ni on a site of the crystal's Si (2.4 Å from the plane). Sites here are named by their atoms in the clean cell. So a guest or vacancy in such an atom's place is really on the other sublattice, and its binding includes that antisite's removal, while the other element in its place restores the crystal's order.", "r²SCAN": -1.68, "PBEsol": -1.44, "RPBE": -1.69}, {"member": "coincidence interface of Si-terminated NiSi2(111) with O-terminated α-quartz SiO2(0001)", "note": "A form that counts at the interface moves three or more of the host's atoms by over 0.6 Å in this narrow cell, so its energy may depend on the coverage. The clean NiSi2 parts more easily within itself, so this isn't where the joint would break, and its own atoms may also gain by staying on the other face. The bare oxygen-rich face is far more reactive than a real one, and the lowest way of pairing its oxygens wasn't searched for. The clean interface already has Ni on a site of the crystal's Si (4.9 Å from the plane). Sites here are named by their atoms in the clean cell. So a guest or vacancy in such an atom's place is really on the other sublattice, and its binding includes that antisite's removal, while the other element in its place restores the crystal's order.", "r²SCAN": -0.85, "PBEsol": -0.7, "RPBE": -0.9}], "agreement": {"margin": 0.05, "all methods": {"on_each_member's_sign": {"agree": 7, "disagree": 0}, "on_each_pair's_order": {"agree": 19, "disagree": 1, "too_close_to_tell": 1}}, "PBEsol against r²SCAN": {"on_each_member's_sign": {"agree": 7, "disagree": 0}, "on_each_pair's_order": {"agree": 19, "disagree": 1, "too_close_to_tell": 1}, "mean_difference": 0.294, "mean_absolute_difference_as_percent_of_the_mean_size": 18.1, "mean_absolute_difference_in_changes_between_members_as_percent_of_their_mean_size": 27.2}, "RPBE against r²SCAN": {"on_each_member's_sign": {"agree": 7, "disagree": 0}, "on_each_pair's_order": {"agree": 20, "disagree": 0, "too_close_to_tell": 1}, "mean_difference": 0.196, "mean_absolute_difference_as_percent_of_the_mean_size": 13.1, "mean_absolute_difference_in_changes_between_members_as_percent_of_their_mean_size": 28.2}}}, {"quantity": "change in the ideal work of separation, in eV for each guest, when the interface is parted into two free faces, with the guest on the face of the other material", "methods_and_checks": ["r²SCAN relaxations, from a learned potential's search, with the other methods as single points on those structures, scaled to their own lattices. They're at 0 K, with one guest in a small periodic cell. A guest is kept to its named sort of site, in the bulk too, though it may prefer another. In our tests on 6 cases at interfaces, twice the area moved the lowest segregation energy by 0.04 eV on average (8% of the mean size, and at most 0.11 eV), and the change in the work of separation by 0.07 eV on average (8% of the mean size, and at most 0.18 eV). Harder searches on other potentials found a form over 0.05 eV lower, in the bulk or at the interface, in none of 20 random cases, and on the faces in 4 of 20. None of those tests had a compound wire or SiO2. This sort missed its lab check, of the sign of a guest's effect on adhesion. With the guest in the lowest form that counted on either face, r²SCAN (in some cases r²SCAN+rVV10) had the right sign in 12 of 13 cases where it lowers a measured adhesion, and in 6 of 11 where it raises one (3 of 11 before we found values on oxides' faces unsound, and stopped counting them). With the guest kept on the wire's face those were 9 of 13 and 9 of 11. Most of the measurements are loose, and a bare face can be far more reactive than a real one."], "members": [{"member": "coincidence interface of Si-terminated NiSi2(111) with Si-terminated 3C-SiC(111)", "note": "In r²SCAN, PBEsol and RPBE, on the faces, the cell without the guest is magnetic, and the guest can change its moments. The clean NiSi2 parts more easily within itself, so this isn't where the joint would break, and its own atoms may also gain by staying on the other face. ", "r²SCAN": -2.27, "PBEsol": -2.36, "RPBE": -2.11}, {"member": "coincidence interface of Si-terminated NiSi2(111) with Ti-terminated TiN(111)", "note": "In r²SCAN, PBEsol and RPBE, on the faces, the cell without the guest is magnetic, and the guest can change its moments. The clean NiSi2 parts more easily within itself, so this isn't where the joint would break, and its own atoms may also gain by staying on the other face.", "r²SCAN": -3.1, "PBEsol": -2.62, "RPBE": -2.83}, {"member": "coincidence interface of Si-terminated NiSi2(111) with Ta-terminated WC-type TaN(0001)", "note": "In r²SCAN, on the faces, the cell without the guest is magnetic, which may be an artefact. The clean NiSi2 parts more easily within itself, so this isn't where the joint would break, and its own atoms may also gain by staying on the other face.", "r²SCAN": -3.69, "PBEsol": -3.14, "RPBE": -3.29}], "agreement": {"margin": 0.05, "all methods": {"on_each_member's_sign": {"agree": 3, "disagree": 0}, "on_each_pair's_order": {"agree": 3, "disagree": 0}}, "PBEsol against r²SCAN": {"on_each_member's_sign": {"agree": 3, "disagree": 0}, "on_each_pair's_order": {"agree": 3, "disagree": 0}, "mean_difference": 0.313, "mean_absolute_difference_as_percent_of_the_mean_size": 12.4, "mean_absolute_difference_in_changes_between_members_as_percent_of_their_mean_size": 45.1}, "RPBE against r²SCAN": {"on_each_member's_sign": {"agree": 3, "disagree": 0}, "on_each_pair's_order": {"agree": 3, "disagree": 0}, "mean_difference": 0.277, "mean_absolute_difference_as_percent_of_the_mean_size": 9.2, "mean_absolute_difference_in_changes_between_members_as_percent_of_their_mean_size": 16.9}}}]}